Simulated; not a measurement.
{"formula": "TlAg(BF4)2", "space_group": "R-3", "property": "band gap", "method": {"name": "HSE06, without phonons or spin–orbit coupling, but for the values that name the coupling", "program": "dft", "known_error": "In our tests on ten halides of Tl or Pb, HSE06 without spin–orbit coupling missed the measured gap by 0.3 eV on average, either way."}, "notes": ["The change that spin–orbit coupling makes to the gap is from HSE06 made self-consistent with it.", "In our tests on five halides of Tl or Pb, HSE06's gap with the coupling was 0.4 to 1.0 eV narrower than the measured one.", "Coordinates of k are in the reciprocal axes of the conventional cell."], "values": {"band_gap_eV": 5.83, "gap_type": "indirect", "valence_top_at": "zone-boundary point k = (0, 0.5, 1)", "conduction_bottom_at": "zone-boundary point k = (0, 0, 1.5)", "least_direct_gap_eV": 5.89, "least_direct_gap_at": "zone-boundary point k = (0, 0, 1.5)", "band_gap_with_spin_orbit_eV": 5.65, "least_direct_gap_with_spin_orbit_eV": 5.7}, "structure": {"cell": {"a": 5.096, "c": 23.097}, "sites": [["Tl", "3a", 0, 0, 0], ["Ag", "3b", 0, 0, 0.5], ["B", "6c", 0, 0, 0.2486], ["F", "6c", 0, 0, 0.3096], ["F", "18f", 0.0345, 0.2757, 0.7711]], "relaxed_in": "r²SCAN", "starting_structure": "a calculated one from the Alexandria database"}, "ground_state": {"method": "r²SCAN", "program": "dft", "energy_above_hull_meV_per_atom": 13, "band_gap_eV": 4.24, "band_gap_with_spin_orbit_eV": 4.07, "magnetic_order": "none"}, "run_times": {"this_property": ["HSE06 single point (12 atoms, 32 k-points): 15 s on 16 vCPUs (Intel Xeon).", "HSE06 single point with band energies (12 atoms, 25 k-points, bands at 2 k-points): 13 s on 16 vCPUs (Intel Xeon).", "HSE06+SOC single point with band energies (12 atoms, 25 k-points, bands at 2 k-points): 74 s on 16 vCPUs (Intel Xeon).", "Together these used 27 vCPU-minutes."]}}